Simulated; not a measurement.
{"material": "amorphous Si₀.₇Sn₀.₃O₂ on GaN", "family": "amorphous insulators on GaN and silicon carbide", "design": {"channel": "GaN", "host": "Si", "guest": "Sn", "share": 0.3, "nitrogen": 0}, "what": "one periodic stack of amorphous Si₀.₇Sn₀.₃O₂ and GaN(0001), with two interfaces", "formula": "Ga120Sn12H18N120O89Si28", "method": "Quenched from the melt with the learned potential PET-MAD, and partly relaxed in r²SCAN with the channel's inner planes held. The barriers use this stack's line-up, HSE06 edges for the channel, and dielectric-dependent PBE0 edges for the vibrating glass. The channel is two mirrored halves, whose backs are capped with hydrogen and face each other across a gap.", "check_against_measurements": {"summary": "Barriers for holes were compared with 18 photoemission values from three groups, mostly of simple oxides on GaN. A change of insulator within one group's values was 0.63 eV off, against 1.03 eV for predicting no change, but among the metal oxides alone it was hardly better than predicting no change. Barriers for electrons failed the same check (1.6 eV off, no better than no change), and oxynitrides, the interface's own dipole and the other properties are unchecked.", "properties": {"barrier for holes": {"bar": "missed, with an error in a change of 0.63 eV, where 0.5 was allowed and predicting no change gives 1.03", "least_change_taken_as_resolved": "0.65 eV"}}, "failed": {"barrier for electrons": "an error in a change of 1.63 eV, against a bar of 0.50 and 1.60 for predicting no change"}}, "known_limit": "Against 12 measured cases on GaN and SiC, ten of this method's conduction edges were within about 0.8 eV, as often high as low. MgO's was about 3 eV too low, and that of an oxide of Al and Ti 1.5 eV too high. So a change in the barrier for electrons between insulators was no better than predicting none.", "caveats": ["By our own rule, a cell is partly crystallised if its cations' strongest Bragg peak is over half a perfect crystal's. Glassy ones have 0.15 to 0.4 of it, and some lie between.", "The hybrid's gaps of these glasses can miss those of real films by about 2 eV either way. Silica's is 9.9 eV against a measured 8.9 (Afanas'ev and Stesmans, 2000), and MgO's barriers on GaN are 2.3 eV for holes and 0.1 for electrons, against a measured 1.2 and 2.8 (Supardan and colleagues, 2019)."], "against_photoemission": "This very pair wasn't compared. In the check's SiO₂ on GaN, the barrier for holes is within 0.1 eV of the median of 2 series of measurements (whose values span 1.2 eV). This design may miss by another amount.", "quench_ps": 13.8, "partly_crystallised": false, "strongest_bragg_peak_of_the_cations": 0.195, "barriers_ev": {"electrons": 0.69, "holes": 3.002}, "r2scan_gap_at_one_k_point_ev": 1.571, "largest_force_left_ev_angstrom": 0.103, "structure_from_learned_potential": {"lattice_angstrom": [[9.567, 5.524, 0.0], [-9.567, 5.524, 0.0], [0.0, 0.0, 48.901]], "sites_fractional": [["Ga", 0.9985, 0.5094, 0.5727], ["Ga", 0.1684, 0.8355, 0.5714], ["Ga", 0.0005, 0.0109, 0.575], ["Ga", 0.1615, 0.3397, 0.5752], ["Ga", 0.3317, 0.6659, 0.5727], ["Ga", 0.3337, 0.1719, 0.5743], ["Ga", 0.5008, 0.5067, 0.5728], ["Ga", 0.6659, 0.8418, 0.574], ["Ga", 0.4988, 0.0001, 0.5754], ["Ga", 0.6654, 0.3404, 0.5768], ["Ga", 0.8318, 0.6735, 0.5716], ["Ga", 0.8303, 0.1729, 0.5746], ["N", 0.1664, 0.6696, 0.5595], ["N", 0.3346, 0.0034, 0.5611], ["N", 0.168, 0.1742, 0.5614], ["N", 0.3317, 0.4992, 0.5602], ["N", 0.4964, 0.8358, 0.5604], ["N", 0.4998, 0.3375, 0.561], ["N", 0.6685, 0.6776, 0.5596], ["N", 0.8341, 0.0082, 0.5607], ["N", 0.6595, 0.1701, 0.562], ["N", 0.8302, 0.5047, 0.5603], ["N", 0.0016, 0.8412, 0.5614], ["N", 0.9962, 0.3404, 0.5602], ["Ga", 0.1666, 0.6663, 0.5201], ["Ga", 0.3348, 0.0012, 0.521], ["Ga", 0.167, 0.1681, 0.5215], ["Ga", 0.3327, 0.4989, 0.5208], ["Ga", 0.4997, 0.834, 0.5208], ["Ga", 0.5005, 0.3337, 0.5213], ["Ga", 0.6665, 0.6684, 0.5203], ["Ga", 0.8336, 0.0013, 0.5211], ["Ga", 0.6655, 0.1674, 0.5218], ["Ga", 0.8323, 0.4994, 0.5207], ["Ga", 0.0001, 0.835, 0.5208], ["Ga", 0.9996, 0.3338, 0.5209], ["N", 0.0, 0.5, 0.5076], ["N", 0.1667, 0.8333, 0.5076], ["N", 0.0, 0.0, 0.5076], ["N", 0.1667, 0.3333, 0.5076], ["N", 0.3333, 0.6667, 0.5076], ["N", 0.3333, 0.1667, 0.5076], ["N", 0.5, 0.5, 0.5076], ["N", 0.6667, 0.8333, 0.5076], ["N", 0.5, 0.0, 0.5076], ["N", 0.6667, 0.3333, 0.5076], ["N", 0.8333, 0.6667, 0.5076], ["N", 0.8333, 0.1667, 0.5076], ["Ga", 0.0, 0.5, 0.4675], ["Ga", 0.1667, 0.8333, 0.4675], ["Ga", 0.0, 0.0, 0.4675], ["Ga", 0.1667, 0.3333, 0.4675], ["Ga", 0.3333, 0.6667, 0.4675], ["Ga", 0.3333, 0.1667, 0.4675], ["Ga", 0.5, 0.5, 0.4675], ["Ga", 0.6667, 0.8333, 0.4675], ["Ga", 0.5, 0.0, 0.4675], ["Ga", 0.6667, 0.3333, 0.4675], ["Ga", 0.8333, 0.6667, 0.4675], ["Ga", 0.8333, 0.1667, 0.4675], ["N", 0.1667, 0.6667, 0.4545], ["N", 0.3333, 1.0, 0.4545], ["N", 0.1667, 0.1667, 0.4545], ["N", 0.3333, 0.5, 0.4545], ["N", 0.5, 0.8333, 0.4545], ["N", 0.5, 0.3333, 0.4545], ["N", 0.6667, 0.6667, 0.4545], ["N", 0.8333, 1.0, 0.4545], ["N", 0.6667, 0.1667, 0.4545], ["N", 0.8333, 0.5, 0.4545], ["N", 0.0, 0.8333, 0.4545], ["N", 1.0, 0.3333, 0.4545], ["Ga", 0.1667, 0.6667, 0.4144], ["Ga", 0.3333, 1.0, 0.4144], ["Ga", 0.1667, 0.1667, 0.4144], ["Ga", 0.3333, 0.5, 0.4144], ["Ga", 0.5, 0.8333, 0.4144], ["Ga", 0.5, 0.3333, 0.4144], ["Ga", 0.6667, 0.6667, 0.4144], ["Ga", 0.8333, 1.0, 0.4144], ["Ga", 0.6667, 0.1667, 0.4144], ["Ga", 0.8333, 0.5, 0.4144], ["Ga", 0.0, 0.8333, 0.4144], ["Ga", 1.0, 0.3333, 0.4144], ["N", 0.0, 0.5, 0.4013], ["N", 0.1667, 0.8333, 0.4013], ["N", 0.0, 0.0, 0.4013], ["N", 0.1667, 0.3333, 0.4013], ["N", 0.3333, 0.6667, 0.4013], ["N", 0.3333, 0.1667, 0.4013], ["N", 0.5, 0.5, 0.4013], ["N", 0.6667, 0.8333, 0.4013], ["N", 0.5, 0.0, 0.4013], ["N", 0.6667, 0.3333, 0.4013], ["N", 0.8333, 0.6667, 0.4013], ["N", 0.8333, 0.1667, 0.4013], ["Ga", 0.0, 0.5, 0.3613], ["Ga", 0.1667, 0.8333, 0.3613], ["Ga", 0.0, 0.0, 0.3613], ["Ga", 0.1667, 0.3333, 0.3613], ["Ga", 0.3333, 0.6667, 0.3613], ["Ga", 0.3333, 0.1667, 0.3613], ["Ga", 0.5, 0.5, 0.3613], ["Ga", 0.6667, 0.8333, 0.3613], ["Ga", 0.5, 0.0, 0.3613], ["Ga", 0.6667, 0.3333, 0.3613], ["Ga", 0.8333, 0.6667, 0.3613], ["Ga", 0.8333, 0.1667, 0.3613], ["N", 0.1667, 0.6667, 0.3482], ["N", 0.3333, 1.0, 0.3482], ["N", 0.1667, 0.1667, 0.3482], ["N", 0.3333, 0.5, 0.3482], ["N", 0.5, 0.8333, 0.3482], ["N", 0.5, 0.3333, 0.3482], ["N", 0.6667, 0.6667, 0.3482], ["N", 0.8333, 1.0, 0.3482], ["N", 0.6667, 0.1667, 0.3482], ["N", 0.8333, 0.5, 0.3482], ["N", 0.0, 0.8333, 0.3482], ["N", 1.0, 0.3333, 0.3482], ["H", 0.3333, 1.0, 0.3274], ["H", 0.1667, 0.1667, 0.3274], ["H", 0.3333, 0.5, 0.3274], ["H", 0.5, 0.8333, 0.3274], ["H", 0.6667, 0.6667, 0.3274], ["H", 0.6667, 0.1667, 0.3274], ["H", 0.8333, 0.5, 0.3274], ["H", 0.0, 0.8333, 0.3274], ["H", 1.0, 0.3333, 0.3274], ["Ga", 0.0049, 0.4965, 0.9994], ["Ga", 0.1722, 0.8379, 0.9967], ["Ga", 0.9958, 0.9911, 0.9991], ["Ga", 0.1639, 0.3262, 0.0034], ["Ga", 0.3365, 0.664, 0.9991], ["Ga", 0.333, 0.1637, 0.0016], ["Ga", 0.4968, 0.495, 0.0012], ["Ga", 0.6676, 0.8305, 0.998], ["Ga", 0.5052, 0.998, 0.9996], ["Ga", 0.6659, 0.3257, 0.0024], ["Ga", 0.8224, 0.6509, 0.9973], ["Ga", 0.8366, 0.1642, 0.0003], ["N", 0.1702, 0.669, 0.0114], ["N", 0.3379, 0.9997, 0.0132], ["N", 0.1594, 0.1573, 0.0144], ["N", 0.3311, 0.4948, 0.0137], ["N", 0.5024, 0.8287, 0.0135], ["N", 0.4987, 0.331, 0.015], ["N", 0.6639, 0.6621, 0.0127], ["N", 0.8315, 0.995, 0.0131], ["N", 0.6711, 0.1629, 0.0141], ["N", 0.837, 0.4953, 0.0128], ["N", 0.9961, 0.8206, 0.0113], ["N", 0.002, 0.3323, 0.015], ["Ga", 0.1675, 0.6678, 0.0517], ["Ga", 0.3339, 0.9993, 0.0526], ["Ga", 0.165, 0.1646, 0.0536], ["Ga", 0.3336, 0.5003, 0.0533], ["Ga", 0.5011, 0.8328, 0.0526], ["Ga", 0.4996, 0.3332, 0.0538], ["Ga", 0.667, 0.667, 0.0524], ["Ga", 0.833, 0.9991, 0.0525], ["Ga", 0.6672, 0.1655, 0.0532], ["Ga", 0.8346, 0.5004, 0.0525], ["Ga", 0.9997, 0.8308, 0.0515], ["Ga", 0.9997, 0.3334, 0.0538], ["N", 0.0, 0.5, 0.0662], ["N", 0.1667, 0.8333, 0.0662], ["N", 0.0, 0.0, 0.0662], ["N", 0.1667, 0.3333, 0.0662], ["N", 0.3333, 0.6667, 0.0662], ["N", 0.3333, 0.1667, 0.0662], ["N", 0.5, 0.5, 0.0662], ["N", 0.6667, 0.8333, 0.0662], ["N", 0.5, 0.0, 0.0662], ["N", 0.6667, 0.3333, 0.0662], ["N", 0.8333, 0.6667, 0.0662], ["N", 0.8333, 0.1667, 0.0662], ["Ga", 0.0, 0.5, 0.1062], ["Ga", 0.1667, 0.8333, 0.1062], ["Ga", 0.0, 0.0, 0.1062], ["Ga", 0.1667, 0.3333, 0.1062], ["Ga", 0.3333, 0.6667, 0.1062], ["Ga", 0.3333, 0.1667, 0.1062], ["Ga", 0.5, 0.5, 0.1062], ["Ga", 0.6667, 0.8333, 0.1062], ["Ga", 0.5, 0.0, 0.1062], ["Ga", 0.6667, 0.3333, 0.1062], ["Ga", 0.8333, 0.6667, 0.1062], ["Ga", 0.8333, 0.1667, 0.1062], ["N", 0.1667, 0.6667, 0.1193], ["N", 0.3333, 1.0, 0.1193], ["N", 0.1667, 0.1667, 0.1193], ["N", 0.3333, 0.5, 0.1193], ["N", 0.5, 0.8333, 0.1193], ["N", 0.5, 0.3333, 0.1193], ["N", 0.6667, 0.6667, 0.1193], ["N", 0.8333, 1.0, 0.1193], ["N", 0.6667, 0.1667, 0.1193], ["N", 0.8333, 0.5, 0.1193], ["N", 0.0, 0.8333, 0.1193], ["N", 1.0, 0.3333, 0.1193], ["Ga", 0.1667, 0.6667, 0.1593], ["Ga", 0.3333, 1.0, 0.1593], ["Ga", 0.1667, 0.1667, 0.1593], ["Ga", 0.3333, 0.5, 0.1593], ["Ga", 0.5, 0.8333, 0.1593], ["Ga", 0.5, 0.3333, 0.1593], ["Ga", 0.6667, 0.6667, 0.1593], ["Ga", 0.8333, 1.0, 0.1593], ["Ga", 0.6667, 0.1667, 0.1593], ["Ga", 0.8333, 0.5, 0.1593], ["Ga", 0.0, 0.8333, 0.1593], ["Ga", 1.0, 0.3333, 0.1593], ["N", 0.0, 0.5, 0.1724], ["N", 0.1667, 0.8333, 0.1724], ["N", 0.0, 0.0, 0.1724], ["N", 0.1667, 0.3333, 0.1724], ["N", 0.3333, 0.6667, 0.1724], ["N", 0.3333, 0.1667, 0.1724], ["N", 0.5, 0.5, 0.1724], ["N", 0.6667, 0.8333, 0.1724], ["N", 0.5, 0.0, 0.1724], ["N", 0.6667, 0.3333, 0.1724], ["N", 0.8333, 0.6667, 0.1724], ["N", 0.8333, 0.1667, 0.1724], ["Ga", 0.0, 0.5, 0.2124], ["Ga", 0.1667, 0.8333, 0.2124], ["Ga", 0.0, 0.0, 0.2124], ["Ga", 0.1667, 0.3333, 0.2124], ["Ga", 0.3333, 0.6667, 0.2124], ["Ga", 0.3333, 0.1667, 0.2124], ["Ga", 0.5, 0.5, 0.2124], ["Ga", 0.6667, 0.8333, 0.2124], ["Ga", 0.5, 0.0, 0.2124], ["Ga", 0.6667, 0.3333, 0.2124], ["Ga", 0.8333, 0.6667, 0.2124], ["Ga", 0.8333, 0.1667, 0.2124], ["N", 0.1667, 0.6667, 0.2255], ["N", 0.3333, 1.0, 0.2255], ["N", 0.1667, 0.1667, 0.2255], ["N", 0.3333, 0.5, 0.2255], ["N", 0.5, 0.8333, 0.2255], ["N", 0.5, 0.3333, 0.2255], ["N", 0.6667, 0.6667, 0.2255], ["N", 0.8333, 1.0, 0.2255], ["N", 0.6667, 0.1667, 0.2255], ["N", 0.8333, 0.5, 0.2255], ["N", 0.0, 0.8333, 0.2255], ["N", 1.0, 0.3333, 0.2255], ["H", 0.3333, 1.0, 0.2464], ["H", 0.1667, 0.1667, 0.2464], ["H", 0.3333, 0.5, 0.2464], ["H", 0.5, 0.8333, 0.2464], ["H", 0.6667, 0.6667, 0.2464], ["H", 0.6667, 0.1667, 0.2464], ["H", 0.8333, 0.5, 0.2464], ["H", 0.0, 0.8333, 0.2464], ["H", 1.0, 0.3333, 0.2464], ["Si", 0.8849, 0.2479, 0.7861], ["O", 0.2134, 0.3813, 0.7679], ["O", 0.475, 0.766, 0.6486], ["Si", 0.8408, 0.8815, 0.9432], ["O", 0.8366, 0.1295, 0.7002], ["O", 0.9005, 0.0004, 0.6616], ["O", 0.7464, 0.9342, 0.8704], ["O", 0.8096, 0.2146, 0.6098], ["O", 0.8509, 0.0002, 0.9222], ["Sn", 0.3087, 0.9994, 0.6321], ["O", 0.0176, 0.3177, 0.9188], ["O", 0.6939, 0.7894, 0.794], ["Sn", 0.5126, 0.9095, 0.8497], ["Si", 0.2984, 0.6489, 0.8296], ["Sn", 0.921, 0.1244, 0.735], ["Si", 0.8397, 0.8794, 0.854], ["O", 0.179, 0.341, 0.9621], ["O", 0.1783, 0.8226, 0.6102], ["O", 0.3047, 0.7937, 0.8376], ["Si", 0.8549, 0.5019, 0.871], ["Si", 0.7553, 0.7983, 0.7159], ["O", 0.7419, 0.574, 0.9632], ["Sn", 0.5126, 0.3048, 0.7091], ["O", 0.5736, 0.3739, 0.9208], ["O", 0.2622, 0.1692, 0.7701], ["O", 0.7437, 0.7163, 0.8471], ["O", 0.6706, 0.0188, 0.6559], ["O", 0.5795, 0.8647, 0.9088], ["O", 0.6636, 0.8903, 0.6092], ["O", 0.9729, 0.9484, 0.9633], ["O", 0.4092, 0.8906, 0.7139], ["O", 0.8858, 0.9752, 0.8266], ["O", 0.1197, 0.1872, 0.729], ["Si", 0.4238, 0.2445, 0.909], ["O", 0.5279, 0.2374, 0.8284], ["O", 0.396, 0.3121, 0.6794], ["O", 0.7648, 0.2807, 0.7931], ["O", 0.3786, 0.658, 0.9635], ["O", 0.1611, 0.1945, 0.6536], ["Si", 0.037, 0.0432, 0.643], ["O", 0.4804, 0.4467, 0.8406], ["O", 0.4374, 0.2475, 0.8765], ["O", 0.1185, 0.8828, 0.9111], ["O", 0.552, 0.9941, 0.9646], ["O", 0.7003, 0.4673, 0.7018], ["O", 0.4624, 0.6928, 0.8363], ["O", 0.973, 0.3762, 0.6674], ["Si", 0.536, 0.346, 0.8516], ["O", 0.4648, 0.0754, 0.7783], ["Sn", 0.5919, 0.6217, 0.8199], ["Si", 0.3062, 0.3117, 0.9514], ["O", 0.3355, 0.9544, 0.6688], ["Si", 0.761, 0.9479, 0.8049], ["O", 0.828, 0.6721, 0.611], ["O", 0.9011, 0.1922, 0.9654], ["O", 0.3229, 0.8322, 0.9192], ["O", 0.9255, 0.6107, 0.6661], ["O", 0.3553, 0.479, 0.6469], ["Sn", 0.5885, 0.2736, 0.7901], ["O", 0.8508, 0.7719, 0.9218], ["O", 0.0307, 0.4715, 0.9633], ["O", 0.3154, 0.6385, 0.6085], ["Sn", 0.4677, 0.828, 0.9417], ["Sn", 0.9733, 0.3583, 0.628], ["O", 0.4586, 0.5554, 0.7841], ["O", 0.9723, 0.2854, 0.8654], ["Si", 0.4147, 0.0197, 0.6974], ["O", 0.6855, 0.8586, 0.6946], ["O", 0.6773, 0.5662, 0.6549], ["O", 0.2896, 0.1777, 0.9666], ["Si", 0.7342, 0.9854, 0.9009], ["Sn", 0.2981, 0.0214, 0.7574], ["Si", 0.6171, 0.4284, 0.9518], ["Si", 0.2797, 0.3433, 0.6673], ["O", 0.259, 0.6088, 0.7975], ["O", 0.9654, 0.9046, 0.874], ["O", 0.1853, 0.5092, 0.8454], ["O", 0.344, 0.1611, 0.6116], ["O", 0.6934, 0.8206, 0.9606], ["O", 0.6204, 0.3012, 0.9668], ["O", 0.9937, 0.5368, 0.6114], ["Si", 0.9042, 0.2875, 0.8947], ["O", 0.5483, 0.5495, 0.6084], ["O", 0.9301, 0.6577, 0.883], ["O", 0.8613, 0.9233, 0.736], ["O", 0.7582, 0.1417, 0.8984], ["O", 0.5596, 0.1641, 0.6941], ["O", 0.9378, 0.2887, 0.7547], ["Si", 0.2561, 0.9255, 0.9292], ["O", 0.6718, 0.3956, 0.6128], ["O", 0.2014, 0.3971, 0.6889], ["O", 0.6496, 0.4928, 0.7939], ["O", 0.37, 0.0901, 0.9213], ["Si", 0.2451, 0.2775, 0.7496], ["O", 0.3417, 0.638, 0.7469], ["Si", 0.1223, 0.4845, 0.6816], ["O", 0.1766, 0.8193, 0.7527], ["Si", 0.7736, 0.0049, 0.6779], ["O", 0.478, 0.974, 0.6157], ["O", 0.3131, 0.2965, 0.919], ["O", 0.5923, 0.3415, 0.7497], ["Si", 0.5729, 0.9106, 0.6322], ["O", 0.644, 0.9789, 0.8178], ["O", 0.0915, 0.9257, 0.6466], ["Si", 0.6685, 0.5331, 0.6228], ["Sn", 0.5796, 0.5177, 0.7577], ["O", 0.1275, 0.3478, 0.6113], ["O", 0.2178, 0.8878, 0.9613], ["O", 0.9963, 0.3217, 0.8111], ["Si", 0.7825, 0.5924, 0.6806], ["O", 0.3349, 0.0831, 0.7179], ["O", 0.9977, 0.0351, 0.6114], ["O", 0.21, 0.5996, 0.6576], ["O", 0.4682, 0.441, 0.9623], ["Si", 0.3438, 0.6162, 0.6394], ["Si", 0.0214, 0.3315, 0.9514], ["Si", 0.0204, 0.3988, 0.8407], ["O", 0.8403, 0.0777, 0.7824], ["Si", 0.9658, 0.8016, 0.8979], ["O", 0.3978, 0.3798, 0.7343], ["Si", 0.3132, 0.5463, 0.7741], ["Sn", 0.2483, 0.7239, 0.7292], ["O", 0.6947, 0.441, 0.8628], ["Sn", 0.0036, 0.71, 0.6322], ["O", 0.9361, 0.484, 0.8446], ["O", 0.6344, 0.6704, 0.733], ["O", 0.8653, 0.4091, 0.8957], ["O", 0.8349, 0.7379, 0.697], ["O", 0.1098, 0.5686, 0.7076]]}, "structure_after_r2scan": {"lattice_angstrom": [[9.567, 5.524, 0.0], [-9.567, 5.524, 0.0], [0.0, 0.0, 48.901]], "sites_fractional": [["Ga", 0.9999, 0.509, 0.5724], ["Ga", 0.1701, 0.8353, 0.571], ["Ga", 0.0024, 0.0103, 0.5744], ["Ga", 0.1633, 0.3389, 0.5751], ["Ga", 0.3334, 0.6657, 0.5724], ["Ga", 0.3354, 0.1717, 0.5742], ["Ga", 0.5029, 0.5069, 0.5728], ["Ga", 0.6679, 0.8416, 0.5734], ["Ga", 0.5007, 0.9999, 0.5748], ["Ga", 0.667, 0.3409, 0.5764], ["Ga", 0.8337, 0.6737, 0.5713], ["Ga", 0.8318, 0.1724, 0.5744], ["N", 0.1679, 0.6691, 0.5594], ["N", 0.3364, 0.0034, 0.5611], ["N", 0.1699, 0.1742, 0.5613], ["N", 0.3335, 0.4993, 0.5603], ["N", 0.4981, 0.8358, 0.5602], ["N", 0.5013, 0.3376, 0.561], ["N", 0.6702, 0.6773, 0.5596], ["N", 0.8362, 0.0083, 0.5606], ["N", 0.6618, 0.1707, 0.5621], ["N", 0.8321, 0.505, 0.5602], ["N", 0.0036, 0.8409, 0.5612], ["N", 0.9978, 0.3402, 0.5604], ["Ga", 0.1668, 0.6662, 0.5199], ["Ga", 0.335, 0.0013, 0.5208], ["Ga", 0.1675, 0.1684, 0.5213], ["Ga", 0.3329, 0.4989, 0.5207], ["Ga", 0.4999, 0.834, 0.5206], ["Ga", 0.5006, 0.3338, 0.5212], ["Ga", 0.6667, 0.6683, 0.5202], ["Ga", 0.8339, 0.0015, 0.5209], ["Ga", 0.6659, 0.1675, 0.5216], ["Ga", 0.8325, 0.4995, 0.5205], ["Ga", 0.0003, 0.8349, 0.5206], ["Ga", 0.9998, 0.3338, 0.5208], ["N", 0.0, 0.5, 0.5076], ["N", 0.1667, 0.8333, 0.5076], ["N", 0.0, 0.0, 0.5076], ["N", 0.1667, 0.3333, 0.5076], ["N", 0.3333, 0.6667, 0.5076], ["N", 0.3333, 0.1667, 0.5076], ["N", 0.5, 0.5, 0.5076], ["N", 0.6667, 0.8333, 0.5076], ["N", 0.5, 0.0, 0.5076], ["N", 0.6667, 0.3333, 0.5076], ["N", 0.8333, 0.6667, 0.5076], ["N", 0.8333, 0.1667, 0.5076], ["Ga", 0.0, 0.5, 0.4675], ["Ga", 0.1667, 0.8333, 0.4675], ["Ga", 0.0, 0.0, 0.4675], ["Ga", 0.1667, 0.3333, 0.4675], ["Ga", 0.3333, 0.6667, 0.4675], ["Ga", 0.3333, 0.1667, 0.4675], ["Ga", 0.5, 0.5, 0.4675], ["Ga", 0.6667, 0.8333, 0.4675], ["Ga", 0.5, 0.0, 0.4675], ["Ga", 0.6667, 0.3333, 0.4675], ["Ga", 0.8333, 0.6667, 0.4675], ["Ga", 0.8333, 0.1667, 0.4675], ["N", 0.1667, 0.6667, 0.4545], ["N", 0.3333, 1.0, 0.4545], ["N", 0.1667, 0.1667, 0.4545], ["N", 0.3333, 0.5, 0.4545], ["N", 0.5, 0.8333, 0.4545], ["N", 0.5, 0.3333, 0.4545], ["N", 0.6667, 0.6667, 0.4545], ["N", 0.8333, 1.0, 0.4545], ["N", 0.6667, 0.1667, 0.4545], ["N", 0.8333, 0.5, 0.4545], ["N", 0.0, 0.8333, 0.4545], ["N", 1.0, 0.3333, 0.4545], ["Ga", 0.1667, 0.6667, 0.4144], ["Ga", 0.3333, 1.0, 0.4144], ["Ga", 0.1667, 0.1667, 0.4144], ["Ga", 0.3333, 0.5, 0.4144], ["Ga", 0.5, 0.8333, 0.4144], ["Ga", 0.5, 0.3333, 0.4144], ["Ga", 0.6667, 0.6667, 0.4144], ["Ga", 0.8333, 1.0, 0.4144], ["Ga", 0.6667, 0.1667, 0.4144], ["Ga", 0.8333, 0.5, 0.4144], ["Ga", 0.0, 0.8333, 0.4144], ["Ga", 1.0, 0.3333, 0.4144], ["N", 0.0, 0.5, 0.4013], ["N", 0.1667, 0.8333, 0.4013], ["N", 0.0, 0.0, 0.4013], ["N", 0.1667, 0.3333, 0.4013], ["N", 0.3333, 0.6667, 0.4013], ["N", 0.3333, 0.1667, 0.4013], ["N", 0.5, 0.5, 0.4013], ["N", 0.6667, 0.8333, 0.4013], ["N", 0.5, 0.0, 0.4013], ["N", 0.6667, 0.3333, 0.4013], ["N", 0.8333, 0.6667, 0.4013], ["N", 0.8333, 0.1667, 0.4013], ["Ga", 0.0, 0.5, 0.3613], ["Ga", 0.1667, 0.8333, 0.3613], ["Ga", 0.0, 0.0, 0.3613], ["Ga", 0.1667, 0.3333, 0.3613], ["Ga", 0.3333, 0.6667, 0.3613], ["Ga", 0.3333, 0.1667, 0.3613], ["Ga", 0.5, 0.5, 0.3613], ["Ga", 0.6667, 0.8333, 0.3613], ["Ga", 0.5, 0.0, 0.3613], ["Ga", 0.6667, 0.3333, 0.3613], ["Ga", 0.8333, 0.6667, 0.3613], ["Ga", 0.8333, 0.1667, 0.3613], ["N", 0.1667, 0.6667, 0.3482], ["N", 0.3333, 1.0, 0.3482], ["N", 0.1667, 0.1667, 0.3482], ["N", 0.3333, 0.5, 0.3482], ["N", 0.5, 0.8333, 0.3482], ["N", 0.5, 0.3333, 0.3482], ["N", 0.6667, 0.6667, 0.3482], ["N", 0.8333, 1.0, 0.3482], ["N", 0.6667, 0.1667, 0.3482], ["N", 0.8333, 0.5, 0.3482], ["N", 0.0, 0.8333, 0.3482], ["N", 1.0, 0.3333, 0.3482], ["H", 0.3333, 1.0, 0.3274], ["H", 0.1667, 0.1667, 0.3274], ["H", 0.3333, 0.5, 0.3274], ["H", 0.5, 0.8333, 0.3274], ["H", 0.6667, 0.6667, 0.3274], ["H", 0.6667, 0.1667, 0.3274], ["H", 0.8333, 0.5, 0.3274], ["H", 0.0, 0.8333, 0.3274], ["H", 1.0, 0.3333, 0.3274], ["Ga", 0.0027, 0.4961, 0.9995], ["Ga", 0.1719, 0.8379, 0.9974], ["Ga", 0.9917, 0.9874, 0.9994], ["Ga", 0.1628, 0.326, 0.0038], ["Ga", 0.3336, 0.6628, 0.999], ["Ga", 0.3303, 0.1632, 0.0015], ["Ga", 0.4966, 0.4945, 0.0019], ["Ga", 0.6642, 0.8279, 0.9984], ["Ga", 0.5045, 0.9988, 0.9993], ["Ga", 0.664, 0.3253, 0.0023], ["Ga", 0.8229, 0.6515, 0.9977], ["Ga", 0.8366, 0.164, 0.0007], ["N", 0.1684, 0.668, 0.0113], ["N", 0.3376, 0.0004, 0.0129], ["N", 0.1567, 0.1558, 0.014], ["N", 0.3308, 0.4953, 0.0133], ["N", 0.4999, 0.8284, 0.0128], ["N", 0.4967, 0.3298, 0.0148], ["N", 0.6638, 0.662, 0.0127], ["N", 0.8288, 0.993, 0.0129], ["N", 0.6699, 0.1623, 0.0136], ["N", 0.8349, 0.4945, 0.0126], ["N", 0.9966, 0.8207, 0.0115], ["N", 0.0014, 0.3322, 0.0149], ["Ga", 0.167, 0.6676, 0.052], ["Ga", 0.3341, 0.9997, 0.0528], ["Ga", 0.1647, 0.1644, 0.0536], ["Ga", 0.3335, 0.5005, 0.0535], ["Ga", 0.5006, 0.833, 0.0525], ["Ga", 0.4994, 0.3328, 0.0539], ["Ga", 0.6672, 0.6671, 0.0528], ["Ga", 0.8326, 0.9989, 0.0527], ["Ga", 0.667, 0.1655, 0.0532], ["Ga", 0.8343, 0.5003, 0.0527], ["Ga", 0.9998, 0.8309, 0.052], ["Ga", 0.9995, 0.3335, 0.054], ["N", 0.0, 0.5, 0.0662], ["N", 0.1667, 0.8333, 0.0662], ["N", 0.0, 0.0, 0.0662], ["N", 0.1667, 0.3333, 0.0662], ["N", 0.3333, 0.6667, 0.0662], ["N", 0.3333, 0.1667, 0.0662], ["N", 0.5, 0.5, 0.0662], ["N", 0.6667, 0.8333, 0.0662], ["N", 0.5, 0.0, 0.0662], ["N", 0.6667, 0.3333, 0.0662], ["N", 0.8333, 0.6667, 0.0662], ["N", 0.8333, 0.1667, 0.0662], ["Ga", 0.0, 0.5, 0.1062], ["Ga", 0.1667, 0.8333, 0.1062], ["Ga", 0.0, 0.0, 0.1062], ["Ga", 0.1667, 0.3333, 0.1062], ["Ga", 0.3333, 0.6667, 0.1062], ["Ga", 0.3333, 0.1667, 0.1062], ["Ga", 0.5, 0.5, 0.1062], ["Ga", 0.6667, 0.8333, 0.1062], ["Ga", 0.5, 0.0, 0.1062], ["Ga", 0.6667, 0.3333, 0.1062], ["Ga", 0.8333, 0.6667, 0.1062], ["Ga", 0.8333, 0.1667, 0.1062], ["N", 0.1667, 0.6667, 0.1193], ["N", 0.3333, 1.0, 0.1193], ["N", 0.1667, 0.1667, 0.1193], ["N", 0.3333, 0.5, 0.1193], ["N", 0.5, 0.8333, 0.1193], ["N", 0.5, 0.3333, 0.1193], ["N", 0.6667, 0.6667, 0.1193], ["N", 0.8333, 1.0, 0.1193], ["N", 0.6667, 0.1667, 0.1193], ["N", 0.8333, 0.5, 0.1193], ["N", 0.0, 0.8333, 0.1193], ["N", 1.0, 0.3333, 0.1193], ["Ga", 0.1667, 0.6667, 0.1593], ["Ga", 0.3333, 1.0, 0.1593], ["Ga", 0.1667, 0.1667, 0.1593], ["Ga", 0.3333, 0.5, 0.1593], ["Ga", 0.5, 0.8333, 0.1593], ["Ga", 0.5, 0.3333, 0.1593], ["Ga", 0.6667, 0.6667, 0.1593], ["Ga", 0.8333, 1.0, 0.1593], ["Ga", 0.6667, 0.1667, 0.1593], ["Ga", 0.8333, 0.5, 0.1593], ["Ga", 0.0, 0.8333, 0.1593], ["Ga", 1.0, 0.3333, 0.1593], ["N", 0.0, 0.5, 0.1724], ["N", 0.1667, 0.8333, 0.1724], ["N", 0.0, 0.0, 0.1724], ["N", 0.1667, 0.3333, 0.1724], ["N", 0.3333, 0.6667, 0.1724], ["N", 0.3333, 0.1667, 0.1724], ["N", 0.5, 0.5, 0.1724], ["N", 0.6667, 0.8333, 0.1724], ["N", 0.5, 0.0, 0.1724], ["N", 0.6667, 0.3333, 0.1724], ["N", 0.8333, 0.6667, 0.1724], ["N", 0.8333, 0.1667, 0.1724], ["Ga", 0.0, 0.5, 0.2124], ["Ga", 0.1667, 0.8333, 0.2124], ["Ga", 0.0, 0.0, 0.2124], ["Ga", 0.1667, 0.3333, 0.2124], ["Ga", 0.3333, 0.6667, 0.2124], ["Ga", 0.3333, 0.1667, 0.2124], ["Ga", 0.5, 0.5, 0.2124], ["Ga", 0.6667, 0.8333, 0.2124], ["Ga", 0.5, 0.0, 0.2124], ["Ga", 0.6667, 0.3333, 0.2124], ["Ga", 0.8333, 0.6667, 0.2124], ["Ga", 0.8333, 0.1667, 0.2124], ["N", 0.1667, 0.6667, 0.2255], ["N", 0.3333, 1.0, 0.2255], ["N", 0.1667, 0.1667, 0.2255], ["N", 0.3333, 0.5, 0.2255], ["N", 0.5, 0.8333, 0.2255], ["N", 0.5, 0.3333, 0.2255], ["N", 0.6667, 0.6667, 0.2255], ["N", 0.8333, 1.0, 0.2255], ["N", 0.6667, 0.1667, 0.2255], ["N", 0.8333, 0.5, 0.2255], ["N", 0.0, 0.8333, 0.2255], ["N", 1.0, 0.3333, 0.2255], ["H", 0.3333, 1.0, 0.2464], ["H", 0.1667, 0.1667, 0.2464], ["H", 0.3333, 0.5, 0.2464], ["H", 0.5, 0.8333, 0.2464], ["H", 0.6667, 0.6667, 0.2464], ["H", 0.6667, 0.1667, 0.2464], ["H", 0.8333, 0.5, 0.2464], ["H", 0.0, 0.8333, 0.2464], ["H", 1.0, 0.3333, 0.2464], ["Si", 0.882, 0.2516, 0.7867], ["O", 0.2219, 0.3908, 0.7687], ["O", 0.4821, 0.7669, 0.6486], ["Si", 0.8207, 0.8641, 0.944], ["O", 0.8507, 0.1394, 0.6973], ["O", 0.9053, 0.9968, 0.6607], ["O", 0.7316, 0.9019, 0.8734], ["O", 0.8142, 0.2084, 0.6103], ["O", 0.8303, 0.9902, 0.9246], ["Sn", 0.3136, 0.9971, 0.6316], ["O", 0.0124, 0.3126, 0.9188], ["O", 0.6676, 0.8047, 0.7994], ["Sn", 0.521, 0.8589, 0.8603], ["Si", 0.3055, 0.6381, 0.8345], ["Sn", 0.9384, 0.1335, 0.7311], ["Si", 0.8433, 0.875, 0.8541], ["O", 0.1769, 0.3422, 0.9617], ["O", 0.1823, 0.8214, 0.6099], ["O", 0.3234, 0.7808, 0.8488], ["Si", 0.8568, 0.5042, 0.8713], ["Si", 0.7662, 0.8079, 0.7161], ["O", 0.7422, 0.5792, 0.9627], ["Sn", 0.5197, 0.308, 0.708], ["O", 0.5719, 0.3775, 0.9206], ["O", 0.2785, 0.182, 0.7699], ["O", 0.7595, 0.7157, 0.8447], ["O", 0.6759, 0.0192, 0.6552], ["O", 0.5569, 0.8801, 0.9035], ["O", 0.6675, 0.8872, 0.6089], ["O", 0.9518, 0.9262, 0.964], ["O", 0.4208, 0.8958, 0.7136], ["O", 0.8769, 0.9848, 0.8297], ["O", 0.1366, 0.1974, 0.7286], ["Si", 0.4224, 0.2499, 0.9086], ["O", 0.5412, 0.2431, 0.8278], ["O", 0.4016, 0.3153, 0.6789], ["O", 0.7877, 0.3219, 0.7894], ["O", 0.3576, 0.6561, 0.9618], ["O", 0.1656, 0.1936, 0.6536], ["Si", 0.0442, 0.0414, 0.6426], ["O", 0.4848, 0.444, 0.8383], ["O", 0.4395, 0.2523, 0.8759], ["O", 0.1043, 0.8855, 0.9144], ["O", 0.5447, 0.9971, 0.9629], ["O", 0.7044, 0.4775, 0.7027], ["O", 0.4666, 0.6704, 0.8424], ["O", 0.9792, 0.384, 0.667], ["Si", 0.5406, 0.3468, 0.8511], ["O", 0.48, 0.085, 0.7775], ["Sn", 0.6019, 0.6197, 0.8186], ["Si", 0.3053, 0.3144, 0.9514], ["O", 0.3451, 0.9589, 0.6685], ["Si", 0.74, 0.9602, 0.8116], ["O", 0.8332, 0.6724, 0.611], ["O", 0.899, 0.1886, 0.9654], ["O", 0.3105, 0.8351, 0.9166], ["O", 0.9338, 0.6171, 0.6669], ["O", 0.3582, 0.4799, 0.6466], ["Sn", 0.5986, 0.2835, 0.7895], ["O", 0.8319, 0.7654, 0.92], ["O", 0.0226, 0.4676, 0.9629], ["O", 0.3201, 0.6421, 0.6085], ["Sn", 0.4449, 0.8288, 0.9418], ["Sn", 0.9765, 0.3562, 0.6278], ["O", 0.4686, 0.5601, 0.7836], ["O", 0.966, 0.2802, 0.8652], ["Si", 0.4267, 0.025, 0.6967], ["O", 0.6945, 0.8673, 0.6951], ["O", 0.6848, 0.5681, 0.6548], ["O", 0.2879, 0.1791, 0.9661], ["Si", 0.7297, 0.9844, 0.9016], ["Sn", 0.3126, 0.0326, 0.757], ["Si", 0.6162, 0.4322, 0.9519], ["Si", 0.2833, 0.3439, 0.6667], ["O", 0.281, 0.6186, 0.8017], ["O", 0.9679, 0.9066, 0.8746], ["O", 0.1836, 0.4978, 0.8476], ["O", 0.3502, 0.1598, 0.6115], ["O", 0.6717, 0.8085, 0.96], ["O", 0.6215, 0.3055, 0.9663], ["O", 0.9963, 0.5352, 0.6115], ["Si", 0.9029, 0.287, 0.8946], ["O", 0.553, 0.549, 0.6085], ["O", 0.9336, 0.6597, 0.8837], ["O", 0.8756, 0.9348, 0.7357], ["O", 0.7567, 0.1381, 0.8963], ["O", 0.571, 0.1703, 0.6932], ["O", 0.9437, 0.2731, 0.7558], ["Si", 0.2501, 0.931, 0.9294], ["O", 0.6771, 0.3958, 0.6127], ["O", 0.2038, 0.3972, 0.6883], ["O", 0.6645, 0.5074, 0.7921], ["O", 0.364, 0.093, 0.9202], ["Si", 0.2568, 0.2897, 0.7501], ["O", 0.3441, 0.6504, 0.7498], ["Si", 0.1291, 0.489, 0.6812], ["O", 0.189, 0.8309, 0.7522], ["Si", 0.7811, 0.0069, 0.6765], ["O", 0.4822, 0.9725, 0.6154], ["O", 0.3116, 0.3012, 0.9187], ["O", 0.5937, 0.3435, 0.749], ["Si", 0.5777, 0.91, 0.6315], ["O", 0.6317, 0.9852, 0.8311], ["O", 0.0981, 0.9242, 0.6469], ["Si", 0.6742, 0.5335, 0.6226], ["Sn", 0.585, 0.5207, 0.7559], ["O", 0.1321, 0.3482, 0.6114], ["O", 0.2267, 0.8899, 0.9615], ["O", 0.9971, 0.3247, 0.8113], ["Si", 0.7897, 0.5989, 0.6807], ["O", 0.3487, 0.0904, 0.7175], ["O", 0.0072, 0.0319, 0.611], ["O", 0.2183, 0.6059, 0.6578], ["O", 0.4667, 0.4428, 0.9623], ["Si", 0.3493, 0.6188, 0.6391], ["Si", 0.0184, 0.3294, 0.9517], ["Si", 0.0185, 0.3962, 0.8411], ["O", 0.7978, 0.0814, 0.7889], ["Si", 0.9594, 0.7999, 0.8989], ["O", 0.4052, 0.3926, 0.7336], ["Si", 0.3224, 0.5552, 0.7759], ["Sn", 0.2568, 0.7322, 0.7287], ["O", 0.6978, 0.447, 0.8627], ["Sn", 0.0078, 0.708, 0.632], ["O", 0.9413, 0.4881, 0.8452], ["O", 0.6496, 0.6874, 0.7352], ["O", 0.8621, 0.4068, 0.8956], ["O", 0.8414, 0.7444, 0.697], ["O", 0.1199, 0.5719, 0.708]]}, "definitions": "The barrier for holes is the channel's valence edge less the insulator's, and that for electrons is the insulator's conduction edge less the channel's. By our own rule, the glass's valence edge passes over one filled level for every 20 anions, which in oxides usually puts it 0.2 to 0.7 eV under the highest, and with nitrogen can put it further. Its conduction edge passes over up to as many empty levels that are spread over fewer than ten atoms.", "run_times": ["r²SCAN and HSE06 on the channel's crystal (4 atoms): 11 s on 16 vCPUs (Intel Xeon).", "melt, quench and vibrations of the glass with PET-MAD, 6 runs (111 atoms): 986 to 2,793 s each on 4 vCPUs (AMD EPYC, Intel Xeon).", "r²SCAN relaxation of the glass in the DFT code, 6 runs (111 atoms): 178 to 680 s each on 16 vCPUs (AMD EPYC, Intel Xeon).", "levels of the glass in the DFT code, once with HSE06 and twice with dielectric-dependent PBE0, 6 runs (111 atoms): 250 to 629 s each on 16 vCPUs (AMD EPYC, Intel Xeon).", "melt and quench of the insulator on the channel with PET-MAD, 10 runs (297 atoms): 581 to 1,803 s each on 16 vCPUs (AMD EPYC, Intel Xeon).", "r²SCAN relaxation of the stack in the DFT code, 10 runs (387 atoms): 450 to 1,264 s each on 16 vCPUs (AMD EPYC, Intel Xeon)."]}